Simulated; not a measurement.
{"formula": "BiNi2BP2O10", "space_group": "P2_1/m", "property": "magnetic ordering temperature, exchange couplings and magnons", "method": {"name": "r²SCAN+U (U = 2.4 eV on Ni) fit to collinear orders' energies, with a classical Monte Carlo", "program": "The DFT code and UppASD 6.0.2", "known_error": "On oxides and fluorides with a U it was mostly too low, and came within a quarter of the measured ordering temperature for 7 of 9 in our first test but only 1 of 11 in a second, where it gave 0.1 to 2 times the measured one, and it was far too high for a ferromagnetic iodide."}, "notes": ["These values belong to the calculated collinear order, which may well not be the real one, and another order would have others.", "The couplings are from the energies of collinear orders, with the relaxed crystal held. 22 runs were made, in cells of up to 64 atoms. The k-meshes have 12 to 24 points.", "The model leaves out anisotropy, which can hold a collinear order against a small gain.", "The Curie–Weiss temperature is much rougher than an ordering temperature, and can have the wrong sign where couplings compete.", "A coupling's neighbours are the number of such pairs that an atom of its first site has, on average.", "With the same couplings, quantum spins S would have mean-field and Curie–Weiss temperatures (S + 1)/S times as large as these classical ones.", "With a U the couplings and magnons may still be too strong. Classical spins order too low, which can hide that in the temperature.", "The values leave out spin–orbit coupling.", "The remaining notes are on the crystal's structure and ground state.", "In our tests on oxides of divalent Mn or Ni, the gap in r²SCAN with a U was mostly too narrow, by up to 1.8 eV.", "r²SCAN+U can choose the wrong magnetic order, or give one to a crystal that really has none."], "caution": "Some of these results are doubtful; see the notes after them.", "structure": {"cell": {"a": 5.052, "b": 11.262, "c": 6.335, "beta": 107.1}, "sites": [["Bi", "2e", 0.2489, 0.25, 0.0566], ["Ni", "4f", 0.1509, 0.6058, 0.6648], ["B", "2e", 0.4377, 0.25, 0.512], ["P", "4f", 0.2937, 0.5645, 0.2144], ["O", "2e", 0.1513, 0.25, 0.3639], ["O", "2e", 0.6258, 0.25, 0.3743], ["O", "4f", 0.0833, 0.5492, 0.3451], ["O", "4f", 0.1463, 0.6253, 0.9922], ["O", "4f", 0.4303, 0.0518, 0.1815], ["O", "4f", 0.4658, 0.1446, 0.6542]], "relaxed_in": "r²SCAN+U (U = 2.4 eV on Ni)", "starting_structure": "a measured one from the Crystallography Open Database"}, "values": {"neel_temperature_K": null, "mean_field_temperature_K": null, "curie_weiss_temperature_K": -8.4, "model_keeps_the_order": false, "magnon_bandwidth_meV": null, "mean_spins_with_what_they_induce_μB": {"Ni": 2.0}, "chief_couplings": [{"pair": "Ni–Ni", "distance_Å": 3.24, "neighbours": 1, "spins": "opposed", "J_meV": -1.0}, {"pair": "Ni–Ni", "distance_Å": 3.24, "neighbours": 1, "spins": "parallel", "J_meV": 0.52}, {"pair": "Ni–Ni", "distance_Å": 5.05, "neighbours": 2, "spins": "parallel", "J_meV": -0.24}, {"pair": "Ni–Ni", "distance_Å": 5.18, "neighbours": 1, "spins": "opposed", "J_meV": -0.64}, {"pair": "Ni–Ni", "distance_Å": 5.23, "neighbours": 1, "spins": "opposed", "J_meV": 0.07}, {"pair": "Ni–Ni", "distance_Å": 5.46, "neighbours": 1, "spins": "opposed", "J_meV": -0.5}, {"pair": "Ni–Ni", "distance_Å": 6.01, "neighbours": 2, "spins": "parallel", "J_meV": 0.1}, {"pair": "Ni–Ni", "distance_Å": 6.04, "neighbours": 2, "spins": "opposed", "J_meV": 0.01}, {"pair": "Ni–Ni", "distance_Å": 6.34, "neighbours": 2, "spins": "parallel", "J_meV": -0.18}]}, "ground_state": {"method": "r²SCAN+U", "program": "dft", "energy_above_hull_meV_per_atom": 0, "magnetic_order": "antiferromagnetic"}, "notes_on_the_results": {"notes": ["They are fitted to E = −Σ J e·e over pairs of unit vectors, so a positive J favours parallel spins. There are 14 couplings, out to 7.5 Å, which take in those of longer bonds. Of the couplings, 5 are too small to tell from none, and taken as none. The fit has no separate term for one bond within that reach. The fit misses the energies by 0.01 meV per spin, where those energies span 2.8 meV per spin.", "All of one atom's couplings add up to: Ni +1.92 meV. In such a sum each counts as positive where it favours this order. In the model, parallel spins lie 2.1 meV per spin above this order, with the structure held.", "Cooled in UppASD, the model ends in a spiral or canted state, 0.09 meV per spin below this order. That gain is 8.4% of the cooled state's energy. In that state the Ni–Ni pairs at 5.05 Å that are parallel in this order have a mean cosine of +0.22, and the Ni–Ni pairs at 6.34 Å that are parallel in this order have a mean cosine of −0.22.", "In a classical Monte Carlo (UppASD) the cooled state orders at 3.5 K, against 8.1 K in mean field. Since that state isn't the collinear order that was calculated, neither of its temperatures is given as a value."]}, "run_times": {"this_property": ["r²SCAN+U single point, 22 runs (spin-polarised): from 10 s (32 atoms, 24 k-points) to 31 s (64 atoms, 12 k-points) on 16 vCPUs (AMD EPYC), summing to 7.4 min.", "UppASD, classical Heisenberg Monte Carlo temperature scan with the model's ground state (4 spins and 26 couplings per cell, supercells of some thousands of spins): 34 s on 16 vCPUs (AMD EPYC).", "Together these used 2.1 vCPU-hours."]}}